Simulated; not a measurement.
{"formula": "NiTi4S8", "space_group": "C2/m", "property": "Bader charges", "method": {"name": "r²SCAN, with Bader's analysis of the density", "program": "our DFT code", "known_error": "In our tests on over 100 crystals, our DFT code's and VASP's mean charges of an element differed by 0.01 e in the median, and by about 0.3 e at most, in perchlorates, where our DFT code's match a calculation with all the electrons."}, "notes": ["A Bader charge is not an oxidation state: in a salt it's usually smaller, and in an alloy it also counts how the atoms share the space.", "Our own script averages the atoms' charges, and gives any maximum of the density on a bond between two like atoms of a non-metal or metalloid to those atoms.", "Electrons between the atoms, as in an electride, count as an atom's unless the density has a maximum there.", "The remaining notes are on the crystal's structure and ground state.", "Without a U, r²SCAN can turn an insulating sulfide or selenide with moments into a metal, as r²SCAN did GaV₄S₈ in our tests, though most such metals had no gap in HSE06 either.", "r²SCAN can give a metal moments that are too large, or that the real one lacks, and can choose the wrong order."], "values": {"mean_charges_e": {"Ni": 0.74, "Ti": 1.79, "S": -0.99}, "mean_basin_volumes_Å3": {"Ni": 10.3, "Ti": 8.8, "S": 23.0}}, "structure": {"cell": {"a": 11.406, "b": 6.829, "c": 8.161, "beta": 133.81}, "sites": [["Ni", "2a", 0, 0, 0], ["Ti", "4h", 0, 0.2585, 0.5], ["Ti", "4i", 0.2598, 0, 0.0029], ["S", "4i", 0.0334, 0, 0.3258], ["S", "4i", 0.4551, 0, 0.6643], ["S", "8j", 0.2066, 0.2446, 0.1669]], "relaxed_in": "r²SCAN", "starting_structure": "a calculated one from the Materials Project"}, "ground_state": {"method": "r²SCAN", "program": "our DFT code", "energy_above_hull_meV_per_atom": 0, "magnetic_order": "antiferromagnetic"}, "run_times": {"this_property": ["Our DFT code, r²SCAN single point with Bader charges, 2 runs (26 atoms, 180 k-points, spin-polarised): 47 to 75 s each on 16 vCPUs (AMD EPYC)."]}}